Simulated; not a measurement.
{"formula": "Sr4Cu2Zn3", "space_group": "C2/m", "property": "plasma frequency and Fermi velocity", "method": {"name": "r²SCAN", "program": "The DFT code and BoltzTraP2 26.3.1", "known_error": "In our tests on 28 metals, its plasma frequencies missed the measured ones by 13% in the median and were mostly too high, most of all in the magnets Fe and FeSn, at 1.7 and 2.6 times the measured."}, "notes": ["BoltzTraP2 interpolated the bands from 5007 irreducible k-points. The sums over the Fermi surface are at 300 K, without spin–orbit coupling. The plasma frequency is Drude's, unscreened. All electrons are taken to have one mean free path λ, which isn't calculated. Correlations that make electrons heavier are left out."], "structure": {"cell": {"a": 16.96, "b": 4.019, "c": 7.674, "beta": 110.16}, "sites": [["Sr", "4i", 0.2338, 0, 0.197], ["Sr", "4i", 0.4256, 0, 0.6163], ["Cu", "4i", 0.4156, 0, 0.0375], ["Zn", "2a", 0, 0, 0], ["Zn", "4i", 0.0958, 0, 0.7728]], "relaxed_in": "r²SCAN", "starting_structure": "a calculated one from the Alexandria database"}, "values": {"plasma_frequency_eV": 3.23, "rms_fermi_velocity_1e5_m_per_s": 4.41, "resistivity_times_mean_free_path_1e-16_ohm_m2": 22.9, "lowest_plasma_frequency_eV": 2.71, "highest_plasma_frequency_eV": 3.86, "resistivity_times_mean_free_path_along_best_axis_1e-16_ohm_m2": 18.0, "resistivity_times_mean_free_path_along_worst_axis_1e-16_ohm_m2": 31.0}, "ground_state": {"method": "r²SCAN", "program": "dft", "energy_above_hull_meV_per_atom": 61, "magnetic_order": "none"}, "notes_on_the_results": {"notes": ["The plasma frequency is 3.86 eV along b, 3.00 at 7° from [10−1] and 2.71 at 28° from the normal to the ab plane, with a root mean square of 3.23. On their own k-mesh, these sums have 0.56 states per eV and atom at the Fermi level.", "The resistivity times λ is 18.0 × 10⁻¹⁶ Ω m² along b, 23.3 at 12° from [10−1] and 31.0 at 31° from [101], with a harmonic mean of 22.9."]}, "run_times": {"this_property": ["r²SCAN single point with band energies, 11 runs (9 atoms, 200 k-points): from 17 s (bands at 320 k-points) to 75 s (bands at 1,669 k-points) on 16 vCPUs (Intel Xeon), summing to 7.1 min.", "BoltzTraP2, band interpolation and Boltzmann transport, 4 runs (9 atoms): from 5 s (6 bands, 112 irreducible k-points) to 21 s (6 bands, 1,897 irreducible k-points) on 4 vCPUs (AMD EPYC), summing to 37 s.", "BoltzTraP2, band interpolation and Boltzmann transport (9 atoms, 6 bands, 5,007 irreducible k-points): 58 s on 32 vCPUs (AMD EPYC).", "Together these used 2.5 vCPU-hours."]}}